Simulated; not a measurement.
{"formula": "SrLaON", "space_group": "Pbcm", "property": "effective masses", "method": {"name": "r²SCAN without spin–orbit coupling or phonons, as the bare bands' conductivity masses, averaged over each edge's carriers at 300 K", "program": "The DFT code and BoltzTraP2 26.3.1", "known_error": "In our tests against HSE06 with spin–orbit coupling, r²SCAN's mean masses were 8% off for the electrons of 12 semiconductors and 13% off for the holes of nine, which were mostly too light."}, "notes": ["A carrier's mass is the harmonic mean over directions.", "The distance to the next band is the least at one k-point, among the states within 0.1 eV of the edge.", "Values are capped at 50 mₑ. A heavier mass is only rough, and the interpolation's noise can make it far too light.", "Coordinates of k are in the reciprocal axes of the conventional cell.", "The remaining notes are on the crystal's structure and ground state.", "The crystal's relaxation began in space group Pca2_1 with 16 atoms in the primitive cell, and ended within 0.03 Å of the higher symmetry of space group Pbcm.", "The gap in r²SCAN is typically 20 to 30% too narrow, by our tests."], "caution": "Some of these results are doubtful; see the notes after them.", "values": {"electron_mass_mₑ": 0.64, "electron_masses_by_direction_mₑ": {"along c": 0.51, "along b": 0.55, "along a": 1.1}, "electron_density_of_states_mass_mₑ": 1.1, "effective_density_of_conduction_states_at_300_K_per_cm3": 2.8e+19, "conduction_bottom_at": "Γ", "distance_to_the_next_conduction_band_eV": 0.01, "hole_mass_mₑ": 1.0, "hole_masses_by_direction_mₑ": {"along c": 0.37, "along b": 3.3, "along a": "over 50"}, "hole_density_of_states_mass_mₑ": 2.9, "effective_density_of_valence_states_at_300_K_per_cm3": 1.2e+20, "valence_top_at": "Γ", "distance_to_the_next_valence_band_eV": 0.14}, "structure": {"cell": {"a": 8.695, "b": 7.348, "c": 5.251}, "sites": [["Sr", "4d", 0.1231, 0.0837, 0.25], ["La", "4d", 0.3729, 0.5777, 0.25], ["O", "4d", 0.1243, 0.4193, 0.25], ["N", "4d", 0.3827, 0.9103, 0.25]], "relaxed_in": "r²SCAN", "starting_structure": "a calculated one from the Open Quantum Materials Database"}, "ground_state": {"method": "r²SCAN", "program": "dft", "energy_above_hull_meV_per_atom": 74, "magnetic_order": "none"}, "notes_on_the_results": {"notes": ["Holes, whose edge lies at Γ: 0.37 mₑ along c, 3.29 along b and 750 along a, with a harmonic mean of 1.00. Their density-of-states mass, with all bands and valleys, is 2.88 mₑ. At the edge's own wavevector, the next band lies 0.24 eV lower. Among the states within 0.1 eV of the edge, that vertical distance falls to about 0.14 eV.", "HSE06 puts the conduction bottom at zone-boundary point k = (0.5, 0, 0), so the electrons' masses may differ from these.", "HSE06 puts the valence top at zone-boundary point k = (0.5, 0, 0), so the holes' masses may differ from these."]}, "run_times": {"this_property": ["r²SCAN single point with band energies, 6 runs (16 atoms, 45 k-points): from 9 s (bands at 39 k-points) to 22 s (bands at 320 k-points) on 16 vCPUs (AMD EPYC), summing to 98 s.", "BoltzTraP2, band interpolation and Boltzmann transport (16 atoms, 8 bands, 498 irreducible k-points): 18 s on 4 vCPUs (AMD EPYC).", "Together these used 27 vCPU-minutes."]}}